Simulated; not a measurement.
{"material": "amorphous SiO₂/largely crystalline HfO₂ with an oxide layer of 50% Li and 50% Mg", "family": "dipole layers between amorphous silica and largely crystalline hafnia", "design": {"dopant": "Li", "codopant": "Mg", "share": 50}, "added_cations_1e14_per_cm2": {"Li": 3.63, "Mg": 3.63}, "method": "Learned potentials made this structure. NEP89 quenched the two films, and PET-MAD relaxed them, and then, with every mass set to 25 u, melted the middle of the stack at 5000 K, held it at 3200 K for 4.5 ps, cooled it to 1400 K in 9 ps and then to 100 K, and relaxed it. r²SCAN at 500 eV (PAW, Γ point, dipole correction) then relaxed it for up to 12 steps, towards 0.12 eV/Å. Atoms tagged 0 stayed where the potentials put them, and those tagged 2 moved as one body. The undoped stacks' and crystalline oxides' values were calculated beforehand in the DFT code, with the same PAW files. A threshold shift is the vacuum step of a blank, which is the same stack with a layer of HfO₂, less this stack's.", "check_against_measurements": "This method missed its check: for six elements, differences between mean shifts were 0.32 V off, where 0.25 was allowed and predicting no change gives 0.44. That supports a large change's direction, and not its size. The other quantities are unchecked. No measured shift was compared for Li.", "limits": "There is no silicon channel, gate metal or fixed charge, and the layer was put at the interface by hand. The potentials have no explicit long-range electrostatics. PET-MAD's energies favour large dipoles more than r²SCAN's do, so it probably exaggerates differences between layers. The slab's free faces can set its gap. The melt's height is fixed by an assumed volume for each oxide, which the added thickness mostly repeats.", "note": "This is one small glass. Its step scatters from glass to glass by 0.6 to 1.2 V, depending on the layer, so only the mean of many is a prediction. A state's shares are as the DFT code divides it among the atoms, and another division would give other shares.", "zero_of_the_shifts": "The blank only adds HfO₂ to HfO₂, which should shift nothing, yet its vacuum step lies 0.26 ± 0.05 V from that of the stack with no layer, for an unknown cause. So the zero of these shifts is unsure by about that much, and those from the blank were mostly more negative than the measured ones.", "threshold_shift_of_all_cells_V": {"mean": -0.678, "standard_error": 0.085, "cells": 128, "mean_from_the_stack_with_no_layer": -0.414}, "r2SCAN": {"vacuum_step_hafnia_less_silica_eV": -0.156, "slab_gap_eV": 4.213, "highest_filled_state_shares": {"Si": 0.0, "O": 0.94, "Hf": 0.06, "Li": 0.0, "Mg": 0.0}, "lowest_empty_state_shares": {"Si": 0.06, "O": 0.48, "Hf": 0.41, "Li": 0.02, "Mg": 0.03}, "threshold_shift_V": -2.149, "largest_force_left_eV_per_angstrom": 0.525, "dopants": {"Li": {"effective_coordination_number": 3.06, "oxygen_bond_angstrom": 1.906, "share_of_its_oxygens_on_Si": 0.46, "share_of_its_oxygens_on_Hf": 0.77}, "Mg": {"effective_coordination_number": 3.81, "oxygen_bond_angstrom": 1.994, "share_of_its_oxygens_on_Si": 0.53, "share_of_its_oxygens_on_Hf": 0.73}}, "Si_O_Si_bridges": 40, "oxygens_on_one_Si": 17, "O_O_bonds": 0}, "structure_from_the_learned_potentials": {"cell_angstrom": [10.5, 10.5, 28.0], "elements": "Si O Si Si Si O O Si O O Si O O O O O Si O Si O O O O Si O Si Si O O O O Si O O O Si Si Si O O O Si Si Si Si O Si O O O O O O Si O O Si O O O O O O O O O Si O O Si O O Hf Hf O O O O Hf O Hf O O O O O O O Hf O O O O Hf Hf O O O Hf Hf O O Hf Hf O O O Hf O O O O O O O Hf Hf O Hf O O O O O O O O Hf O Hf O Hf Hf O O Hf O Hf O Hf O Hf Hf O O Li Mg O Mg O O Li Mg Li Li O Mg O", "tags": "00010100000110000111010101100011010000111011011010101100001101001110101121222121112211121121222212212221221122112221221111221112121121122122111111111111111111", "positions_angstrom": [[4.517, 4.554, 6.314], [3.075, 4.313, 7.007], [4.161, 9.939, 6.331], [6.686, 8.23, 12.216], [8.043, 7.101, 6.397], [4.361, 0.556, 10.319], [4.951, 3.144, 5.657], [3.866, 0.668, 8.812], [1.1, 3.578, 8.674], [8.564, 9.489, 8.762], [5.426, 1.963, 6.674], [9.456, 3.45, 10.506], [2.099, 5.442, 17.461], [9.339, 2.092, 8.402], [1.422, 2.11, 6.567], [8.844, 5.83, 5.8], [1.598, 0.598, 7.147], [6.66, 6.609, 11.956], [4.976, 0.285, 11.773], [10.126, 9.044, 11.394], [9.036, 8.365, 6.459], [4.316, 6.625, 14.267], [6.899, 2.22, 7.24], [4.828, 5.081, 13.933], [2.257, 0.732, 8.626], [5.8, 5.426, 11.272], [8.83, 9.641, 10.446], [7.51, 6.721, 7.894], [4.508, 1.939, 8.028], [8.569, 0.456, 6.505], [9.327, 10.378, 13.544], [10.464, 9.34, 12.977], [5.689, 4.797, 7.421], [0.283, 3.7, 14.967], [2.621, 10.382, 6.112], [6.006, 6.187, 8.193], [9.541, 4.578, 6.516], [8.461, 1.982, 7.021], [1.835, 2.985, 16.738], [5.619, 5.884, 9.741], [8.694, 0.661, 10.807], [9.264, 9.726, 7.295], [6.474, 2.847, 12.605], [0.094, 5.212, 14.187], [1.624, 3.633, 7.121], [1.4, 10.142, 13.082], [2.657, 0.221, 13.878], [5.227, 0.574, 5.859], [7.966, 2.997, 13.267], [0.638, 4.596, 6.256], [3.235, 9.871, 15.103], [5.017, 7.252, 7.472], [7.647, 8.706, 11.034], [1.152, 2.384, 15.395], [9.304, 4.631, 8.149], [4.519, 5.859, 5.323], [5.155, 7.275, 5.846], [0.322, 10.137, 7.34], [8.037, 1.902, 15.762], [5.383, 9.238, 12.03], [6.736, 7.377, 5.462], [3.832, 0.603, 12.848], [4.384, 8.617, 5.424], [4.37, 9.854, 7.97], [2.392, 1.822, 14.449], [0.047, 8.132, 14.092], [0.414, 7.68, 15.739], [8.979, 3.137, 5.999], [4.57, 5.135, 12.261], [10.008, 3.449, 9.034], [5.289, 3.164, 13.652], [10.09, 9.057, 16.339], [3.683, 2.994, 21.157], [1.583, 7.009, 18.584], [8.926, 1.583, 20.672], [3.685, 1.622, 22.631], [1.936, 4.112, 20.855], [6.949, 2.536, 18.819], [0.184, 2.997, 21.152], [7.346, 7.069, 16.86], [6.657, 0.922, 17.222], [6.908, 5.461, 18.89], [5.432, 1.583, 20.671], [3.681, 6.882, 22.602], [4.734, 5.66, 17.462], [1.931, 7.947, 16.564], [7.396, 8.079, 19.042], [1.938, 9.369, 20.843], [5.673, 7.357, 18.153], [3.699, 1.297, 17.111], [7.184, 4.442, 22.676], [0.166, 5.054, 12.637], [3.68, 4.44, 22.677], [0.187, 8.252, 21.123], [5.432, 5.59, 22.241], [8.932, 4.109, 20.86], [3.755, 4.416, 15.055], [3.69, 9.678, 22.661], [8.937, 0.327, 22.249], [4.344, 2.381, 15.492], [5.432, 4.11, 20.865], [0.186, 4.442, 22.67], [7.186, 8.248, 21.127], [5.595, 3.999, 18.489], [0.183, 6.882, 22.595], [5.429, 6.837, 20.649], [3.766, 3.134, 19.039], [8.642, 6.427, 18.486], [5.441, 9.366, 20.846], [1.936, 6.842, 20.645], [1.803, 10.473, 18.164], [5.898, 3.199, 16.574], [7.181, 1.624, 22.632], [0.188, 9.68, 22.661], [0.186, 1.623, 22.622], [9.029, 0.12, 15.52], [3.688, 8.249, 21.125], [7.181, 6.882, 22.604], [7.778, 3.834, 15.445], [3.5, 8.043, 18.802], [6.392, 5.159, 14.569], [0.257, 1.151, 15.743], [8.928, 6.838, 20.646], [7.19, 9.679, 22.666], [0.359, 2.804, 18.826], [4.656, 8.033, 16.416], [0.055, 8.224, 19.018], [1.935, 5.59, 22.234], [10.167, 6.643, 16.856], [7.181, 2.996, 21.158], [8.632, 0.353, 17.796], [3.384, 6.35, 15.994], [8.933, 5.59, 22.236], [8.978, 5.427, 14.562], [0.033, 5.54, 19.046], [5.439, 0.328, 22.25], [1.94, 1.586, 20.67], [0.316, 4.4, 17.475], [8.936, 9.367, 20.844], [1.939, 0.328, 22.247], [8.798, 4.378, 17.103], [2.222, 1.904, 18.506], [3.494, 9.657, 17.215], [5.406, 9.953, 17.91], [1.164, 6.186, 14.982], [8.123, 2.089, 9.98], [8.988, 4.374, 12.062], [5.526, 0.86, 15.306], [7.49, 6.803, 14.918], [6.667, 4.002, 11.388], [6.2, 1.37, 11.971], [8.848, 1.958, 18.836], [5.636, 9.312, 14.997], [8.831, 1.298, 12.467], [7.975, 8.903, 17.421], [7.28, 9.794, 15.991], [10.392, 9.94, 18.123], [6.967, 8.32, 13.796]]}, "structure_after_r2SCAN": {"cell_angstrom": [10.5, 10.5, 28.0], "elements": "Si O Si Si Si O O Si O O Si O O O O O Si O Si O O O O Si O Si Si O O O O Si O O O Si Si Si O O O Si Si Si Si O Si O O O O O O Si O O Si O O O O O O O O O Si O O Si O O Hf Hf O O O O Hf O Hf O O O O O O O Hf O O O O Hf Hf O O O Hf Hf O O Hf Hf O O O Hf O O O O O O O Hf Hf O Hf O O O O O O O O Hf O Hf O Hf Hf O O Hf O Hf O Hf O Hf Hf O O Li Mg O Mg O O Li Mg Li Li O Mg O", "tags": "00010100000110000111010101100011010000111011011010101100001101001110101121222121112211121121222212212221221122112221221111221112121121122122111111111111111111", "positions_angstrom": [[4.517, 4.554, 6.314], [3.075, 4.313, 7.007], [4.161, 9.939, 6.331], [6.57, 8.63, 12.27], [8.043, 7.101, 6.397], [4.345, 0.573, 10.312], [4.951, 3.144, 5.657], [3.866, 0.668, 8.812], [1.1, 3.578, 8.674], [8.564, 9.489, 8.762], [5.426, 1.963, 6.674], [9.446, 3.49, 10.513], [1.851, 6.043, 17.321], [9.339, 2.092, 8.402], [1.422, 2.11, 6.567], [8.844, 5.83, 5.8], [1.598, 0.598, 7.147], [6.202, 7.098, 11.928], [4.879, 0.717, 11.801], [9.993, 9.376, 11.288], [9.036, 8.365, 6.459], [4.045, 7.227, 14.082], [6.899, 2.22, 7.24], [4.622, 5.738, 13.846], [2.257, 0.732, 8.626], [5.649, 5.759, 11.29], [8.667, 9.869, 10.388], [7.51, 6.721, 7.894], [4.508, 1.939, 8.028], [8.569, 0.456, 6.505], [9.194, 10.862, 13.33], [10.336, 9.81, 12.827], [5.689, 4.797, 7.421], [0.116, 4.135, 14.553], [2.621, 10.382, 6.112], [6.006, 6.187, 8.193], [9.541, 4.578, 6.516], [8.461, 1.982, 7.021], [1.532, 3.586, 16.541], [5.546, 5.99, 9.712], [8.4, 0.887, 10.643], [9.264, 9.726, 7.295], [6.517, 3.188, 12.536], [-0.08, 5.681, 13.925], [1.624, 3.633, 7.121], [1.226, 10.692, 12.806], [2.414, 0.781, 13.704], [5.227, 0.574, 5.859], [8.044, 3.255, 13.08], [0.638, 4.596, 6.256], [2.803, 10.413, 14.96], [5.017, 7.252, 7.472], [7.464, 8.978, 10.999], [0.916, 2.912, 15.206], [9.304, 4.631, 8.149], [4.519, 5.859, 5.323], [5.155, 7.275, 5.846], [0.322, 10.137, 7.34], [7.701, 2.335, 15.581], [5.367, 9.78, 12.356], [6.736, 7.377, 5.462], [3.656, 1.166, 12.735], [4.384, 8.617, 5.424], [4.37, 9.854, 7.97], [2.178, 2.361, 14.282], [-0.035, 8.626, 13.932], [0.168, 8.195, 15.572], [8.979, 3.137, 5.999], [4.406, 5.376, 12.238], [10.008, 3.449, 9.034], [5.53, 3.411, 13.75], [9.859, 9.608, 16.127], [3.427, 3.67, 20.987], [1.355, 7.619, 18.452], [8.67, 2.259, 20.502], [3.429, 2.297, 22.461], [1.68, 4.788, 20.685], [6.708, 3.095, 18.634], [-0.072, 3.673, 20.982], [7.049, 7.639, 16.776], [6.471, 1.44, 17.132], [6.758, 5.944, 18.807], [5.176, 2.259, 20.501], [3.425, 7.557, 22.432], [4.509, 6.302, 17.344], [1.653, 8.458, 16.403], [7.13, 8.722, 18.888], [1.682, 10.044, 20.673], [5.375, 8.089, 18.012], [3.46, 1.947, 16.98], [6.928, 5.118, 22.505], [0.031, 5.649, 12.358], [3.424, 5.115, 22.507], [-0.069, 8.927, 20.953], [5.176, 6.266, 22.071], [8.676, 4.784, 20.69], [3.614, 4.938, 14.888], [3.433, 10.353, 22.491], [8.68, 1.003, 22.079], [4.184, 2.87, 15.313], [5.175, 4.785, 20.695], [-0.07, 5.118, 22.5], [6.93, 8.924, 20.957], [5.367, 4.592, 18.31], [-0.073, 7.557, 22.425], [5.173, 7.512, 20.479], [3.511, 3.789, 18.868], [8.336, 7.044, 18.38], [5.185, 10.042, 20.676], [1.68, 7.517, 20.475], [1.595, 11.114, 17.981], [5.653, 3.725, 16.428], [6.925, 2.299, 22.462], [-0.068, 10.355, 22.491], [-0.07, 2.298, 22.452], [8.794, 0.646, 15.283], [3.432, 8.925, 20.955], [6.925, 7.558, 22.434], [7.496, 4.24, 15.173], [3.244, 8.679, 18.634], [6.178, 5.729, 14.451], [0.002, 1.7, 15.6], [8.672, 7.514, 20.476], [6.934, 10.354, 22.496], [0.11, 3.477, 18.658], [4.365, 8.632, 16.221], [-0.168, 8.852, 18.816], [1.679, 6.266, 22.064], [9.754, 7.182, 16.55], [6.925, 3.671, 20.988], [8.432, 0.93, 17.644], [3.138, 6.913, 15.879], [8.677, 6.265, 22.066], [8.773, 5.802, 14.226], [-0.252, 6.186, 18.808], [5.183, 1.003, 22.08], [1.683, 2.261, 20.5], [0.03, 5.025, 17.248], [8.68, 10.042, 20.674], [1.683, 1.003, 22.077], [8.567, 4.792, 16.775], [1.967, 2.56, 18.343], [3.275, 10.332, 16.995], [5.175, 10.444, 17.797], [0.907, 6.615, 14.856], [7.817, 2.306, 9.868], [8.942, 4.7, 11.9], [5.163, 1.188, 15.296], [7.529, 7.199, 14.948], [6.673, 4.464, 11.45], [6.037, 1.859, 11.758], [8.634, 2.589, 18.646], [5.543, 9.715, 14.871], [9.06, 1.797, 12.055], [7.844, 9.453, 17.256], [7.101, 10.308, 15.869], [10.216, 10.55, 17.869], [7.049, 8.655, 13.787]]}, "run_times": ["melt and quench of 2 cells with the learned potential PET-MAD, 64 runs (158 atoms): 2,810 to 4,881 s each on 4 vCPUs (AMD EPYC, Intel Xeon).", "r²SCAN relaxation, 128 runs (158 atoms): 86 to 916 s each on 16 vCPUs (AMD EPYC, Intel Xeon).", "HSE06 single point, 4 runs (158 atoms): 367 to 1,049 s each on 16 vCPUs (AMD EPYC, Intel Xeon)."]}